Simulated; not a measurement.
{"formula": "C10H24Cl3CuN", "space_group": "P-1", "property": "band gap", "method": {"name": "HSE06, without phonons or spin–orbit coupling", "program": "dft", "known_error": "In our tests on 44 magnetic insulators of 3d metals, HSE06 missed the measured gap, mostly an edge of absorption, by 0.7 eV on average, and was usually too wide."}, "notes": ["The least direct gap is taken within one spin.", "Excitations within a partly filled d shell can absorb light far below this gap.", "Coordinates of k are in the reciprocal axes of the conventional cell.", "The remaining notes are on the crystal's structure and ground state.", "r²SCAN binds monovalent Cu in halides too weakly against divalent Cu and the metal, by 0.3 to 0.5 eV for each Cu atom in our tests against measurement. So it makes the real CuCl, CuBr and CuI unstable, and halides with less Cu too stable.", "r²SCAN+rVV10 can choose the wrong magnetic order, or give one to a crystal that really has none."], "caution": "The crystal's structure or ground state is in some doubt; see the notes after the results.", "structure": {"cell": {"a": 7.774, "b": 9.926, "c": 10.461, "alpha": 72.33, "beta": 69.12, "gamma": 74.36}, "sites": [["N", "2i", 0.2002, 0.3069, 0.2255], ["H", "2i", -0.0601, 0.164, 0.4697], ["H", "2i", -0.0228, 0.3062, 0.1595], ["H", "2i", 0.075, 0.4659, 0.7613], ["H", "2i", 0.2092, 0.8299, 0.6264], ["H", "2i", 0.13, 0.5663, 0.5845], ["H", "2i", 0.0168, 0.0686, 0.3332], ["H", "2i", 0.1326, 0.32, 0.434], ["H", "2i", 0.2678, 0.5553, 0.6908], ["H", "2i", 0.2127, 0.4115, 0.1703], ["H", "2i", 0.1791, 0.2931, 0.9695], ["H", "2i", 0.3385, 0.4954, 0.2885], ["H", "2i", 0.2498, 0.0555, 0.4262], ["H", "2i", 0.3652, 0.3799, 0.9377], ["H", "2i", 0.2861, 0.1074, 0.1689], ["H", "2i", 0.3471, 0.1224, 0.5168], ["H", "2i", 0.3204, 0.2486, 0.7159], ["H", "2i", 0.4064, 0.8437, 0.109], ["H", "2i", 0.4332, 0.3701, 0.4186], ["H", "2i", 0.4452, 0.8421, 0.3345], ["H", "2i", 0.4685, 0.202, 0.1302], ["H", "2i", 0.5084, 0.3348, 0.6861], ["H", "2i", 0.5277, 0.3538, 0.2415], ["H", "2i", 0.4794, 0.095, 0.3469], ["H", "2i", 0.5926, 0.9298, 0.0785], ["Cu", "2i", 0.0784, 0.835, 0.0895], ["C", "2i", -0.0644, 0.1673, 0.3656], ["C", "2i", -0.0069, 0.3027, 0.26], ["C", "2i", 0.1252, 0.5628, 0.6911], ["C", "2i", 0.2606, 0.2852, 0.3558], ["C", "2i", 0.3214, 0.2752, 0.9762], ["C", "2i", 0.3265, 0.2131, 0.127], ["C", "2i", 0.3388, 0.1296, 0.4128], ["C", "2i", 0.3986, 0.3827, 0.3226], ["C", "2i", 0.4586, 0.2325, 0.7289], ["C", "2i", 0.5479, 0.8255, 0.1174], ["Cl", "2i", 0.064, 0.7465, 0.3119], ["Cl", "2i", 0.1482, 0.9674, 0.8638], ["Cl", "2i", 0.2326, 0.6316, 0.0208]], "relaxed_in": "r²SCAN+rVV10", "starting_structure": "a measured one from the Crystallography Open Database"}, "values": {"band_gap_eV": 2.8, "gap_type": "between opposite spins", "valence_top_at": "zone-boundary point k = (0.5, 0, 0.5)", "conduction_bottom_at": "zone-boundary point k = (0.5, 0, 0)", "least_direct_gap_eV": 3.14, "least_direct_gap_at": "zone-boundary point k = (0, 0.5, 0.5)", "sizes_of_the_largest_moments_within_atomic_spheres_μB": {"Cu": 0.63, "Cl": 0.13}}, "ground_state": {"method": "r²SCAN+rVV10", "program": "dft", "energy_above_hull_meV_per_atom": 57, "band_gap_eV": 1.15, "magnetic_order": "ferromagnetic", "kind_of_order_is_decided_in_this_method": false}, "notes_on_the_results": {"notes": ["The valence top is in the majority spin, and the conduction bottom in the other.", "The remaining notes are on the crystal's structure and ground state.", "The crystal's relaxation moved far from the starting structure.", "Its volume ends 10% smaller and its cell's a ends 9% shorter than in the measured structure from which it began. The calculation leaves out thermal and zero-point expansion.", "The magnetic order is undecided, since the lowest states are too close to rank with confidence."]}, "run_times": {"this_property": ["HSE06 single point with band energies (78 atoms, 12 k-points, bands at 6 k-points, spin-polarised): 97 s on 32 vCPUs (Intel Xeon)."]}}